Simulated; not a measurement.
{"formula": "Ga2TeSe4", "space_group": "I4/m", "property": "doping limits", "method": {"name": "r²SCAN+rVV10 supercells of the charged native defects, at one k-point, corrected for their size, and set against HSE06's band edges", "program": "VASP 6.6.1, with our DFT code for the band edges and the permittivity, and pydefect 0.10.1 for the correction", "known_error": "Where two crystals' limits differed by 0.75 eV or more, the one with the lower value had reached the higher measured carrier density in 26 of 26 p-type pairs, mostly against three oxides, and 36 of 47 n-type ones, and in wide gaps the limits can be too hopeful by 0.7 eV or more."}, "notes": ["The limits are from vacancies of Ga, Te and Se; the vacancy of a whole TeSe₄ group; interstitial Ga, Te and Se; the antisites Ga on Te, Ga on Se, Te on Ga, Te on Se, Se on Ga and Se on Te. Net charges are in brackets, with any spin. The elements' usual charges are no guide here, so each is taken with its electrons paired at growing charges of both signs, up to one that is too great for it, and beyond 4 only as far as its ions' full charges lead. Unpaired electrons are tried where one of those states has a level for them. A listed state needn't be the defect's stable one anywhere in the gap, and at a high charge may include carriers that the host traps beside it. A defect that rebuilds its bonds in a way that wasn't calculated may cost less, which would make a limit too hopeful. No group was calculated as an interstitial. The supercell has 56 atoms, and its images lie 12.4 Å apart. There, at one mean-value k-point, away from Γ, VASP relaxed 178 defect structures with PBEsol, and then, with r²SCAN+rVV10, each defect's best at each charge that it held. A relaxation stops, often at its first step in the second functional, once it is predicted to gain under 4 meV more in the first or 8 meV in the second, and that gain is counted. One that runs out of steps may have up to 50 meV left. The size correction (after Kumagai and Oba) uses a static permittivity of 10 to 23 by axis.", "A limit is the Fermi level at which the first of these native defects costs nothing, and says nothing of whether a dopant dissolves or is shallow.", "The remaining notes are on the crystal's structure and ground state.", "The gap in r²SCAN+rVV10 is typically 20 to 30% too narrow, by our tests."], "values": {"host_band_gap_eV": 2.2, "p_type_limit_above_valence_band_eV": 0.33, "n_type_limit_below_conduction_band_eV": 0.92, "growth_for_these_limits": "the best for each doping"}, "structure": {"cell": {"a": 7.509, "c": 6.402}, "sites": [["Ga", "4d", 0, 0.5, 0.25], ["Te", "2a", 0, 0, 0], ["Se", "8h", 0.1769, 0.3329, 0]], "relaxed_in": "r²SCAN+rVV10", "starting_structure": "a calculated one, made by putting other elements into a structure from the Materials Project or the Crystallography Open Database and relaxing it with the learned potential PET-OMat"}, "ground_state": {"method": "r²SCAN+rVV10", "program": "our DFT code", "energy_above_hull_meV_per_atom": 0, "magnetic_order": "none"}, "notes_on_the_results": {"notes": ["Aligned by the mean electrostatic potential, HSE06's valence-band top lies 0.29 eV below r²SCAN+rVV10's, and its conduction-band bottom 0.19 eV above r²SCAN+rVV10's, whose gap is 1.72 eV with the supercell's settings. These values leave out spin–orbit coupling, which hardly changes the ground state's gap. The chemical potentials are bounded by the crystal's competing phases, calculated in our DFT code with r²SCAN+rVV10 at 0 K. Any lower form of its own formula is ignored.", "p-type limit: 0.33 eV, counted from the valence-band top into the gap. With the Fermi level there, interstitial Ga (3+) costs nothing. This is in the growth that favours p-type doping most, with chemical potentials, counted from the elements at 0 K, of −1.76 eV for Ga, −0.04 eV for Te and 0.00 eV for Se, in equilibrium with elemental Se and solid TeSe₂ from the Materials Project.", "In that growth, with the Fermi level at the valence-band top, the formation energies, in the order in which the donors would pin it, are −1.00 eV for interstitial Ga (3+), −1.22 eV for interstitial Te (4+), −0.47 eV for interstitial Te (3+, spin 1/2), −0.59 eV for interstitial Se (4+), −0.31 eV for interstitial Se (3+, spin 1/2), 0.07 eV for interstitial Ga (2+, spin 1/2), 0.20 eV for interstitial Te (2+), 0.28 eV for interstitial Se (2+), 0.44 eV for Te on Ga (2+, spin 1/2), 1.48 eV for Ga on Se (5+), 1.05 eV for Te on Ga (3+), 0.82 eV for Se on Ga (2+, spin 1/2), 2.00 eV for Ga on Se (4+, spin 1/2), 1.71 eV for Se on Ga (3+), 0.60 eV for Te on Ga (+), 1.23 eV for Te on Se (2+), 1.24 eV for the Se vacancy (2+), 2.02 eV for Ga on Se (3+), 0.79 eV for Te on Se (+, spin 1/2), 0.86 eV for Se on Ga (+), 0.90 eV for interstitial Se (+, spin 1/2), 3.21 eV for the Te vacancy (3+, spin 1/2), 1.11 eV for interstitial Ga (+), 1.16 eV for Ga on Te (+), 3.71 eV for the Ga vacancy (3+), 6.65 eV for the TeSe₄ vacancy (5+, spin 1/2), 2.68 eV for Ga on Se (2+, spin 1/2), 2.73 eV for the Te vacancy (2+), 1.40 eV for interstitial Te (+, spin 1/2), 2.94 eV for the Ga vacancy (2+, spin 3/2), 6.75 eV for the TeSe₄ vacancy (4+), 7.26 eV for the TeSe₄ vacancy (3+, spin 1/2), 2.87 eV for the Te vacancy (+, spin 1/2), 2.92 eV for the Ga vacancy (+, spin 2), 2.96 eV for the Se vacancy (+, spin 1/2), 3.44 eV for Ga on Se (+), 7.84 eV for the TeSe₄ vacancy (2+) and 8.79 eV for the TeSe₄ vacancy (+, spin 1/2). Where a defect costs more at a greater charge, by these energies it never takes that charge with the Fermi level in the gap. Interstitial Ga (3+) has 4 Se at 2.65 Å and 2 Te at 3.11 to 3.18 Å.", "n-type limit: 0.92 eV, counted from the conduction-band bottom into the gap. With the Fermi level there, the Ga vacancy (3−) costs nothing. This is in the growth that favours n-type doping most, with chemical potentials, counted from the elements at 0 K, of −1.60 eV for Ga, 0.00 eV for Te and −0.09 eV for Se, in equilibrium with elemental Te and solid Ga₂Se₃ from the Materials Project.", "In that growth, with the Fermi level at the conduction-band bottom, the formation energies, in the order in which the acceptors would pin it, are −2.75 eV for the Ga vacancy (3−), −1.48 eV for the Te vacancy (2−), −1.30 eV for the Ga vacancy (2−, spin 1/2), −1.75 eV for Se on Ga (3−), −1.19 eV for Te on Ga (3−), −0.51 eV for Se on Ga (2−, spin 1/2), −0.34 eV for Te on Ga (2−, spin 1/2), 0.11 eV for Se on Te (2−), 0.09 eV for the Te vacancy (−, spin 1/2), 0.15 eV for Se on Te (−, spin 1/2), 0.87 eV for interstitial Se (4−), 0.98 eV for the Se vacancy (4−), 1.26 eV for interstitial Te (4−), 1.04 eV for the Se vacancy (3−, spin 1/2), 0.73 eV for interstitial Se (2−), 1.10 eV for interstitial Se (3−, spin 1/2), 0.38 eV for the Ga vacancy (−, spin 1), 0.44 eV for Se on Ga (−), 0.92 eV for the Se vacancy (2−), 1.38 eV for interstitial Te (3−, spin 1/2), 0.48 eV for Ga on Te (−), 1.72 eV for Ga on Se (3−), 0.61 eV for Te on Ga (−), 1.40 eV for interstitial Te (2−), 1.06 eV for interstitial Se (−, spin 1/2), 2.16 eV for Ga on Se (2−, spin 1/2), 7.42 eV for the TeSe₄ vacancy (5−, spin 1/2), 1.52 eV for the Se vacancy (−, spin 1/2), 7.15 eV for the TeSe₄ vacancy (4−), 1.82 eV for interstitial Te (−, spin 1/2), 7.22 eV for the TeSe₄ vacancy (3−, spin 1/2), 2.59 eV for interstitial Ga (−), 2.73 eV for Ga on Se (−), 7.23 eV for the TeSe₄ vacancy (2−) and 9.20 eV for the TeSe₄ vacancy (−, spin 1/2). Where a defect costs more at a greater charge, by these energies it never takes that charge with the Fermi level in the gap. Around the Ga vacancy (3−), its 4 nearest Se (at first 2.43 Å away) move about 0.1 Å outwards.", "The Te vacancy (4+), the Se vacancy (4+), the Se vacancy (3+), interstitial Te (6+), interstitial Te (5+), Ga on Te (3+), Ga on Te (2+), Te on Se (4+), Te on Se (3+), Se on Te (2+) and Se on Te (+) are left out, since each doesn't hold that charge here, and takes electrons from the valence band or from distant atoms. The Te vacancy (4−), the Te vacancy (3−), interstitial Ga (3−), interstitial Ga (2−), Ga on Te (3−), Ga on Te (2−), Te on Se (2−), Te on Se (−), Se on Ga (5−), Se on Ga (4−), Se on Te (4−) and Se on Te (3−) are left out, since each doesn't hold that charge here, and gives electrons to the conduction band or to distant atoms. Whether a defect holds a charge was tested only in PBEsol or r²SCAN, so a state that is left out might be held with the Fermi level between r²SCAN's band edge and HSE06's. A hole or an electron in a wide orbital that is made of a band's own states is taken to move with that band's edge from r²SCAN to HSE06. The formation energies above include that change, which is 0.87 eV for the Ga vacancy (+, spin 2), 1.16 eV for the Ga vacancy (3+), 0.87 eV for the Ga vacancy (2+, spin 3/2), 0.58 eV for the Te vacancy (2+), 0.87 eV for the Te vacancy (3+, spin 1/2), 0.87 eV for the Te vacancy (+, spin 1/2), 0.19 eV for the Se vacancy (+, spin 1/2), 0.58 eV for Te on Ga (3+), 0.58 eV for Te on Se (2+), 0.29 eV for Te on Se (+, spin 1/2), 0.58 eV for Se on Ga (3+), 0.29 eV for the TeSe₄ vacancy (−, spin 1/2) and 0.19 eV for interstitial Se (3−, spin 1/2)."]}, "run_times": {"this_property": ["Our DFT code, r²SCAN single point, 2 runs (7 atoms): 6 s (45 k-points) and 11 s (6×6×6 k-mesh) on 4 vCPUs (AMD EPYC).", "Our DFT code, r²SCAN single point with band energies, 3 runs (7 atoms, 45 k-points): from 6 s to 9 s (both of those: bands at 45 k-points) on 4 vCPUs (AMD EPYC), summing to 24 s.", "Our DFT code, HSE06 single point with band energies (7 atoms, 45 k-points, bands at 8 k-points): 3.1 min on 16 vCPUs (Intel Xeon).", "Our DFT code, r²SCAN single point with band energies (7 atoms, 108 k-points, bands at 4 k-points): 7 s on 4 vCPUs (Intel Xeon).", "Our DFT code, r²SCAN DFPT Γ-point phonons, permittivity and Born charges with their ground state (7 atoms, 96 k-points, further k-points of its own for the field's response): 39 s on 16 vCPUs (Intel Xeon).", "pydefect, finite-size charge corrections, 257 runs: 2 to 5 s each on 4 vCPUs, summing to 11 min.", "Its runs, timed or not, include those on the perfect crystal, and any on an element, but not those behind its hull of competing phases."]}}